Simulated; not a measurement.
{"formula": "BaTiS3", "space_group": "P6_3/mmc", "property": "Raman spectrum", "method": {"name": "harmonic modes at Γ, from force constants by perturbation theory in r²SCAN", "program": "The DFT code, with our own scripts for the modes and their symmetries", "known_error": "In our tests on 8 metals, half of 23 measured Raman lines were met within 2.1%, but three were 13 to 15% off; none of those crystals had an imaginary mode at Γ."}, "notes": ["Only a few kinds of bond are examined in naming a mode's motion, so it may also stretch others.", "The lines' areas aren't calculated.", "The k-points can move a metal's low modes far: in our tests a denser mesh raised one by half in one metal, and made a large imaginary one real in another.", "The remaining notes are on the crystal's structure and ground state.", "A real form can lie above another if it is made at high pressure or temperature. DFT can also misrank two forms, as r²SCAN puts rutile above anatase, and hcp Co above bcc."], "caution": "Some of these results are doubtful; see the notes after them.", "values": {"lines_allowed_by_symmetry": 5, "strongest_line_cm-1": null, "strongest_line_percent_of_area": null, "strongest_line_efficiency_1e-9_per_cm_per_sr": null, "total_efficiency_1e-9_per_cm_per_sr": null, "lines": [{"frequency_cm-1": 65, "symmetry": "E2g", "kinetic_energy_and_motion": "Ba 98%"}, {"frequency_cm-1": 174, "symmetry": "E2g", "kinetic_energy_and_motion": "S 98%"}, {"frequency_cm-1": 200, "symmetry": "E1g", "kinetic_energy_and_motion": "S 100%"}, {"frequency_cm-1": 281, "symmetry": "E2g", "kinetic_energy_and_motion": "S 100%; stretches Ti–S"}, {"frequency_cm-1": 370, "symmetry": "A1g", "kinetic_energy_and_motion": "S 100%; stretches Ti–S"}], "optical_modes_by_where_symmetry_allows_them": {"Raman": "A1g + E1g + 3E2g", "infrared": "2A2u + 3E1u", "neither Raman nor infrared": "A2g + 2B1g + B1u + 2B2u + 2E2u"}}, "structure": {"cell": {"a": 6.779, "c": 5.843}, "sites": [["Ba", "2c", "1/3", "2/3", 0.25], ["Ti", "2a", 0, 0, 0], ["S", "6h", 0.8351, 0.6702, 0.25]], "relaxed_in": "r²SCAN", "starting_structure": "a calculated one from the Materials Project"}, "ground_state": {"method": "r²SCAN", "program": "dft", "energy_above_hull_meV_per_atom": 13, "magnetic_order": "none"}, "notes_on_the_results": {"notes": ["In r²SCAN the crystal has no gap, so any laser would be in resonance.", "An imaginary frequency means that in r²SCAN the crystal would distort along that vibration. Moving the atoms along the vibration at 167i cm⁻¹ would lower the space group to P6_3mc.", "An imaginary mode, A2u at 167i cm⁻¹, isn't Raman-active, and so isn't among the lines.", "Its harmonic spectrum, by frozen waves, has a mode of 162i cm⁻¹ at Γ, so the crystal may distort at 0 K, and all of this is for the undistorted structure.", "The remaining notes are on the crystal's structure and ground state.", "The crystal lies 13 meV per atom above another structure of this formula, one from Alexandria in space group Cc.", "The ground state's bands, in r²SCAN, touch or overlap only slightly, and that functional can close a real gap."]}, "run_times": {"this_property": ["r²SCAN DFPT Γ-point phonons with their ground state (10 atoms, 576 k-points): 5.6 min on 16 vCPUs (AMD EPYC)."]}}